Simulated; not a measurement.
{"fragment": "H2", "formula": "H2", "covered_by": "F*, 15 in the cell, or 15.4 a nm²", "face": "CsCl-type RuSi(110)", "about": "Part of a network of reactions for the thermal atomic layer deposition of RuSi on itself. The slab was cut from the crystal at rev-vdW-DF2's lattice (a = 2.931 Å), and is 6.3 Å thick, with its lowest 50% of atoms held and Ru and Si outermost. In rev-vdW-DF2 it had the lowest surface energy of 8 endings of 5 low-index faces that aren't polar, each in its smallest cell, at chemical potentials midway between those of the film's equilibria with its two neighbouring solids. In rev-vdW-DF2's tests of this slab with Cl, CO and an adatom, a finer k-mesh than the energies' moved an energy of adsorption by up to 0.03 eV (1.5%), a wider cell (where the site was the same) by 0.02 eV (1.1%), and more held layers by 0.04 eV (2.2%), where the percentages are of those energies' mean size. The film is taken to be this form of the crystal, though it may grow in another, or be amorphous.", "method": "Plane-wave PAW DFT in our DFT code. rev-vdW-DF2 made the structures and vibrations, from starts that learned potentials proposed, and r²SCAN+rVV10, optB88-vdW and RPBE are single points on those structures. optB88-vdW is close kin to rev-vdW-DF2, so their agreement shows little. RPBE has no dispersion, so it binds large fragments too weakly, to the slab and to each other. A star marks what is adsorbed. Energies are electronic, with no zero-point energy unless they say so. PET-MAD ran with D3 dispersion. The slab is Ru32Si32, with its lowest 32 atoms held, in a cell of 0.97 nm² by 25 Å, with a dipole correction. Its k-mesh is 2×2 shifted for structures and 3×3 for energies, which are extrapolated from a Gaussian smearing of 0.2 eV. Each energy had a search for lower electronic states. rev-vdW-DF2's also tested for a magnet, and the other methods have spin only where it found one. In a bond or a structure the slab's atoms are marked (s) and the layer's (l), and z is from the slab's highest atom under the layer alone. Atoms count as bonded within 1.22 times the sum of their covalent radii plus 0.1 Å, and hollows of different stacking aren't told apart. Wavenumbers are with the slab held still, so by the reduced mass the stretch of a bond to one of its atoms is too low, by up to about half where that atom is much the lighter. The layer is held still too, so the stretch of a heavy atom's bond to one of its light atoms can be several times too low. The layer's copies are spectators, and whatever the equation names is added to them. Every structure has that same count, which stay whole on the slab but are arranged anew, and its energy is taken against the layer alone, as its own search arranged it, which needn't be the lowest way. What is added can squeeze the spectators into the rest of a small cell, which can cost more than on a wide face at this coverage. Only a metal atom that is added, bare or in a complex, may bond to spectators, and not if one of its ligands is their like. Any other bond to one counts as another species, and so as another step. Whether such a layer would form, or last at a process's temperature, isn't tested here.", "the_layer_alone_in_rev-vdW-DF2": {"copies_by_their_bonds": {"F to 1 Si": 9, "F to 1 Ru and 1 Si": 6}, "it_rebuilds_the_face": "It moves atoms of the slab by up to about 1.8 Å."}, "known_errors": ["Against 9 binding energies of H, O and small molecules on Ru, Rh and Ir, derived from measurements, the mean absolute error was 0.33 eV (29% of the mean size) in rev-vdW-DF2, 0.49 (43%) in r²SCAN+rVV10, 0.33 (29%) in optB88-vdW and 0.29 (25%) in RPBE. In rev-vdW-DF2, all of them were too strong. RPBE's error is mostly that of NH₃ and two alkanes, which it binds too weakly or not at all. In rev-vdW-DF2, 7 differences between them of over 0.2 eV (0.61 on average) were 25% off, and 100% had the right sign. So rev-vdW-DF2 missed our pass mark (0.2 eV and 25%, with differences under 50% off and 85% right in sign). Trends between faces are barely tested. No measured case had a halogen, a precursor or a large ligand, or was on Mo or a compound.", "That check is of clean faces. Among spectators only two values were checked, water's binding among O on Ru and CO's barrier to burning among O on Rh (with 0.44 of a layer, against the measured 0.5), and the mean absolute error was 0.18 eV (20% of the mean size) in rev-vdW-DF2, 0.33 (37%) in r²SCAN+rVV10, 0.18 (21%) in optB88-vdW and 0.27 (30%) in RPBE. These are too few for a pass.", "A lower arrangement may exist. A fragment that is no step's reactant has seldom had such a start.", "Of 161 random states and tops on covered faces, a search twice as long from another seed found one lower by over 0.1 eV for 29 (18%), by 1.12 eV at most, and only a higher one for 25. It found one for 1 of the 2 that had none.", "In 14 random cases with no spin in the narrower cells, VASP's r²SCAN+rVV10 gave the saddles' heights over their two ends within 0.008 eV of this program's on average (1.0% of their mean size), and 0.04 eV at worst."], "search": "The learned potential PET-MAD relaxed 112 starts, and then 64 changes to the lowest. The starts brought the free molecule down onto the layer or into a hole in it, or took its poses from the clean face, so a lower form may lie behind a barrier. Some were set aside, as one of the slab's atoms left its site (23 starts); it left the surface (5 starts); it broke up (3 starts); it bonded to a spectator (1 start). Another learned potential relaxed the lowest again. DFT relaxed 7 of the proposed structures. The given state is from one in which it was laid on top of the layer.", "reaction": "H2(g) → H2*", "its_energy_eV": {"covered": {"rev-vdW-DF2": -0.07, "r²SCAN+rVV10": -0.06, "optB88-vdW": -0.1, "RPBE": 0.01, "range": "0.11 eV, of values near zero (0.04 eV without RPBE)", "signs": "too near zero to tell"}, "clean": {"rev-vdW-DF2": -0.35, "r²SCAN+rVV10": -0.48, "optB88-vdW": -0.26, "RPBE": -0.13}}, "rise_from_the_clean_face_eV": {"rev-vdW-DF2": 0.27, "r²SCAN+rVV10": 0.42, "optB88-vdW": 0.16, "RPBE": 0.14, "range": "0.28 eV, 113% of their mean size (0.26 eV without RPBE)", "signs": "agree"}, "entrance": {"about": "A rough estimate of what it costs to get through the layer. PET-MAD pressed the molecule through the layer onto the slab and lifted it off in several ways, and DFT relaxed only the highest point of the lowest one or two, with the height of its centre held and springs that keep its bonds from stretching far, which can raise it. A point whose layer then moved by over 0.8 Å is passed over, so the easiest way in may be lower. It lay 2.6 Å from the slab. That is no saddle, it includes any rearranging of the layer, and the factor has no entropy. The layer moved by up to 0.7 Å in that relaxation, so a point further in may lie higher.", "above_the_free_molecule_eV": {"rev-vdW-DF2": 1.38, "r²SCAN+rVV10": 1.26, "optB88-vdW": 1.49, "RPBE": 1.77, "range": "0.51 eV, 35% of their mean size (0.23 eV without RPBE)", "signs": "agree"}, "°C": [200, 300, 400], "log10_Boltzmann_factor": {"rev-vdW-DF2": [-14.7, -12.2, -10.4], "r²SCAN+rVV10": [-13.4, -11.0, -9.4], "optB88-vdW": [-15.9, -13.1, -11.2], "RPBE": [-18.9, -15.6, -13.3], "range": [5.5, 4.6, 3.9], "range_without_RPBE": [2.5, 2.1, 1.8]}}, "in_rev-vdW-DF2": {"bonded": "it lies clear of the slab", "bonded_on_the_clean_face": "H to 1 Ru (×2)", "bonds_to_the_slab_Å": "none, and the nearest contact is 4.04 Å", "own_bonds_Å": {"H1–H2": 0.75}, "bader_charge_e": 0.01, "bader_charges_e": {"H1": 0.0, "H2": 0.01}, "work_function_eV": {"the_layer_alone": 6.9, "with_it": 6.89}, "wavenumbers_cm-1": "84 135 157 166 191 4286", "to_the_nearest_spectators_Å": ["H2–F(l) 2.79", "H1–F(l) 2.92", "H2–F(l) 3.14"], "structure_Å": "H1 0.00 0.00 2.41; H2 0.03 -0.75 2.33; F(l) 0.47 -2.46 0.17; F(l) -0.61 1.68 0.11; F(l) -2.11 -0.96 0.04"}, "notes": ["H2* is bound differently on the clean face (H to 1 Ru (×2)), so the two faces' values are of unlike states."], "doubts": ["Some of these results are doubtful; see the notes after them."], "notes_on_the_results": {"doubts": ["H2*, with the layer, moves an atom of the slab by about 2.1 Å, so it doesn't simply lie on the face as that was cut.", "In rev-vdW-DF2 4 of 7 starts of H2* didn't stay as they were. The lowest of those moved an atom of the surface by 2.5 Å, 0.21 eV below the given state, which may be short-lived.", "The layer itself may not last. In rev-vdW-DF2 a structure of it in which one of the slab's atoms left its site lay 0.25 eV lower, and was set aside."]}, "run_times": ["a search for a fragment's layers with the learned potential PET-MAD (84 atoms): 1,757 s on 16 vCPUs (AMD EPYC).", "anneals by molecular dynamics, and relaxations with a learned potential, and not DFT (79 atoms): 119 s on one shared H100.", "relaxations with a learned potential, and not DFT, 2 runs (79 to 81 atoms): 2 to 3 s each on one shared H100.", "rev-vdW-DF2 relaxation of a slab in our DFT code, 11 runs (79 to 81 atoms): 48 to 431 s each on 16 vCPUs (AMD EPYC, AMD EPYC 9755, Intel Xeon).", "rev-vdW-DF2 single point on a slab in our DFT code, with a search for lower electronic states, 8 runs (79 to 81 atoms): 16 to 535 s each on 16 vCPUs (AMD EPYC, AMD EPYC 9755, Intel Xeon).", "a search for a fragment's poses with the learned potential PET-MAD (66 atoms): 206 s on 16 vCPUs (AMD EPYC).", "a search for a fragment's poses among spectators with the learned potential PET-MAD (81 atoms): 1,011 s on 16 vCPUs (AMD EPYC).", "r²SCAN+rVV10 single point on a slab in our DFT code, with a search for lower electronic states, 5 runs (79 to 81 atoms): 99 to 825 s each on 16 vCPUs (AMD EPYC, AMD EPYC 9755, Intel Xeon).", "optB88-vdW single point on a slab in our DFT code, with a search for lower electronic states, 5 runs (79 to 81 atoms): 31 to 291 s each on 16 vCPUs (AMD EPYC, AMD EPYC 9755).", "RPBE single point on a slab in our DFT code, with a search for lower electronic states, 5 runs (79 to 81 atoms): 42 to 369 s each on 16 vCPUs (AMD EPYC, AMD EPYC 9755, Intel Xeon).", "rev-vdW-DF2 force constants of an adsorbate by finite differences in our DFT code (81 atoms): 184 s on 16 vCPUs (Intel Xeon).", "rev-vdW-DF2 relaxation with a molecule's height held in our DFT code, with the learned potential PET-MAD choosing the steps (81 atoms): 92 s on 16 vCPUs (AMD EPYC)."]}